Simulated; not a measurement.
{"formula": "HgGa2TeSe3", "space_group": "P1", "property": "orbital make-up of the electronic states", "method": {"name": "r²SCAN+rVV10, with Löwdin's projections of the states", "program": "our DFT code", "known_error": "In our tests on 61 crystals, our DFT code and VASP agreed within 0.05 eV on a centre and 1 point on a share nine times in ten, but another choice of orbitals often changes a share by 10 to 60% of itself, and typically moves a centre by 0.1 eV, or by 0.3 for an early metal's d and 0.7 for a metal's p."}, "notes": ["Our DFT code projects the states on free atoms' orbitals, made orthogonal by Löwdin's method, and our own script averages over energy, so counts and shares are approximate.", "A shell's centre is the mean energy of the middle 80% of its filled states, over all its element's atoms, and its marks are the means around their 10% and 90% points. Its count includes its share of the bonds, so a formally empty shell has one too.", "Energies are from the valence-band top, and states are counted down to −17 eV. A shell may have gaps between its marks, so its centre is a mean and needn't be a level. Weight in a distant band can pull a mark far out, and the centre too.", "The shares of the highest filled and the lowest empty state are means over any states that are degenerate with them. Those within 0.3 eV can differ, since a flatter band nearby can outweigh that state.", "These states are calculated without spin–orbit coupling, which would split Hg 5d, Se 4p and Te 5p.", "The remaining notes are on the crystal's structure and ground state.", "The gap in r²SCAN+rVV10 is typically 20 to 30% too narrow, by our tests.", "With spin–orbit coupling a gap in r²SCAN+rVV10 is usually too narrow, so it needn't be nearer the real one than the gap without."], "caution": "Some of these results are doubtful; see the notes after them.", "structure": {"cell": {"a": 5.831, "b": 5.909, "c": 6.815, "alpha": 114.13, "beta": 114.33, "gamma": 91.31}, "sites": [["Hg", "1a", 0, 0, 0], ["Ga", "1a", 0.5065, 0.4862, 0.9932], ["Ga", "1a", 0.7635, 0.2626, 0.5071], ["Te", "1a", 0.3946, 0.8547, 0.2905], ["Se", "1a", 0.1358, 0.1278, 0.722], ["Se", "1a", 0.5944, 0.5953, 0.7219], ["Se", "1a", 0.8806, 0.4085, 0.2689]], "relaxed_in": "r²SCAN+rVV10", "starting_structure": "a calculated one from the Open Quantum Materials Database"}, "values": {"filled_shells": {"Hg 5d": {"electrons_per_atom": 10.0, "centre_eV": -6.58, "lower_mark_eV": -6.9, "upper_mark_eV": -5.4}, "Ga 4s": {"electrons_per_atom": 1.1, "centre_eV": -7.09, "lower_mark_eV": -13.2, "upper_mark_eV": -4.1}, "Ga 4p": {"electrons_per_atom": 1.8, "centre_eV": null, "lower_mark_eV": null, "upper_mark_eV": -1.5}, "Te 5s": {"electrons_per_atom": 1.7, "centre_eV": -10.64, "lower_mark_eV": -11.3, "upper_mark_eV": -5.3}, "Te 5p": {"electrons_per_atom": 4.3, "centre_eV": -2.1, "lower_mark_eV": -5.6, "upper_mark_eV": -0.5}, "Se 4p": {"electrons_per_atom": 4.6, "centre_eV": -2.52, "lower_mark_eV": -5.9, "upper_mark_eV": -0.7}}, "shares_within_0.3_eV_of_the_valence_band_top_percent": {"Se 4p": 55, "Te 5p": 35, "Ga 4p": 4, "Hg 5d": 2, "Te 5s": 1, "the rest": 3}, "shares_within_0.3_eV_of_the_conduction_band_bottom_percent": {"Se 4p": 24, "Ga 4s": 18, "Te 5p": 9, "Te 5s": 3, "Ga 4p": 3, "the rest": 43}, "shares_of_the_highest_filled_state_percent": {"Se 4p": 60, "Te 5p": 31, "Ga 4p": 3, "Hg 5d": 3, "Te 5s": 1, "the rest": 3}, "shares_of_the_lowest_empty_state_percent": {"Se 4p": 21, "Ga 4s": 21, "Te 5p": 8, "Te 5s": 4, "Ga 4p": 1, "the rest": 45}}, "ground_state": {"method": "r²SCAN+rVV10", "program": "our DFT code", "energy_above_hull_meV_per_atom": 16, "magnetic_order": "none"}, "notes_on_the_results": {"notes": ["Part of Ga 4p lies far down, among the s bands, which pull its lower mark down to −12.9 eV, and can pull its centre too, which comes out at −5.31 eV, so neither is given as a value.", "The rest of the states lies in shells that aren't named, such as most elements' outer s, or in no orbital, as between the atoms. At the conduction-band bottom it is so large that the named shells are a poor description. Most metals' empty p shells aren't projected on, so their neighbours' counts and shares take in part of that weight."]}, "run_times": {"this_property": ["Our DFT code, r²SCAN+rVV10 single point with density of states (7 atoms, 5×5×5 k-mesh, 1,210-point k-mesh for the density of states): 1.7 min on 16 vCPUs (Intel Xeon)."]}}